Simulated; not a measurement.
{"formula": "Ag3RuF6", "space_group": "P2_1/c", "property": "effective masses", "method": {"name": "r²SCAN without spin–orbit coupling or phonons, as the bare bands' conductivity masses, averaged over each edge's carriers at 300 K", "program": "The DFT code and BoltzTraP2 26.3.1", "known_error": "We have no test on magnets or on bands as narrow as its holes', whose masses depend strongly on the functional, and whose real carriers often hop as small polarons."}, "notes": ["A carrier's mass is the harmonic mean over directions.", "The distance to the next band is the least at one k-point, among the states within 0.1 eV of the edge.", "A density-of-states mass is that of one band with both spins which would hold as many carriers.", "The moments are held in their order, which a real crystal may have lost at 300 K. Another order, even of nearly the same energy, can halve or double a heavy mass.", "The remaining notes are on the crystal's structure and ground state.", "r²SCAN can choose the wrong magnetic order, or give one to a crystal that really has none."], "caution": "Some of these results are doubtful; see the notes after them.", "structure": {"cell": {"a": 5.858, "b": 6.105, "c": 9.23, "beta": 121.02}, "sites": [["Ag", "2a", 0, 0, 0], ["Ag", "4e", 0.196, 0.0811, 0.74], ["Ru", "2d", 0.5, 0, 0.5], ["F", "4e", 0.1595, 0.1643, 0.4436], ["F", "4e", 0.2756, 0.7327, 0.4268], ["F", "4e", 0.4158, 0.0502, 0.2652]], "relaxed_in": "r²SCAN", "starting_structure": "a calculated one from the Alexandria database"}, "values": {"electron_mass_mₑ": 0.55, "electron_masses_by_direction_mₑ": {"along b": 0.51, "at 3° from the normal to the bc plane": 0.54, "at 3° from c": 0.6}, "electron_density_of_states_mass_mₑ": 0.41, "effective_density_of_conduction_states_at_300_K_per_cm3": 6.7e+18, "conduction_bottom_at": "Γ", "distance_to_the_next_conduction_band_of_its_spin_eV": 0.4, "distance_to_the_conduction_bottom_of_the_other_spin_eV": 0.03, "hole_mass_mₑ": 26, "hole_masses_by_direction_mₑ": {"at 11° from the normal to the bc plane": 15, "along b": 36, "at 11° from c": 43}, "hole_density_of_states_mass_mₑ": 14, "effective_density_of_valence_states_at_300_K_per_cm3": 1.3e+21, "valence_top_at": "Γ", "distance_to_the_next_valence_band_of_its_spin_eV": 0.0, "distance_to_the_valence_top_of_the_other_spin_eV": 0.34}, "ground_state": {"method": "r²SCAN", "program": "dft", "energy_above_hull_meV_per_atom": 41, "magnetic_order": "ferromagnetic", "kind_of_order_is_decided_in_this_method": false}, "notes_on_the_results": {"notes": ["The gap of these bands, 0.40 eV, is well under HSE06's, 2.00, so their edges may be other states than the real ones, or have other shapes.", "The remaining notes are on the crystal's structure and ground state.", "The magnetic order is undecided, since the lowest states are too close to rank with confidence.", "Without a U, the gap in r²SCAN of a compound with moments on an open d shell can be several times too narrow.", "The ground state leaves out spin–orbit coupling, which is strong on Ru, and can change or remove the moments, and with them the order and any gap."]}, "run_times": {"this_property": ["r²SCAN single point with band energies, 6 runs (20 atoms, 144 k-points, spin-polarised): from 24 s (bands at 1 k-point) to 68 s (bands at 320 k-points) on 16 vCPUs (AMD EPYC), summing to 4.7 min.", "BoltzTraP2, band interpolation and Boltzmann transport (20 atoms, 11 bands, 394 irreducible k-points): 7 s on 4 vCPUs (AMD EPYC).", "Together these used 76 vCPU-minutes."]}}